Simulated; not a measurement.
{"material": "amorphous SiO₂/largely crystalline HfO₂ with an oxide layer of 50% La and 50% Zr", "family": "dipole layers between amorphous silica and largely crystalline hafnia", "design": {"dopant": "Zr", "codopant": "La", "share": 50}, "added_cations_1e14_per_cm2": {"La": 3.63, "Zr": 3.63}, "method": "Learned potentials made this structure. NEP89 quenched the two films, and PET-MAD relaxed them, and then, with every mass set to 25 u, melted the middle of the stack at 5000 K, held it at 3200 K for 4.5 ps, cooled it to 1400 K in 9 ps and then to 100 K, and relaxed it. r²SCAN at 500 eV (PAW, Γ point, dipole correction) then relaxed it for up to 12 steps, towards 0.12 eV/Å. Atoms tagged 0 stayed where the potentials put them, and those tagged 2 moved as one body. The undoped stacks' and crystalline oxides' values were calculated beforehand in the DFT code, with the same PAW files. A threshold shift is the vacuum step of a blank, which is the same stack with a layer of HfO₂, less this stack's.", "check_against_measurements": "This method missed its check: for six elements, differences between mean shifts were 0.32 V off, where 0.25 was allowed and predicting no change gives 0.44. That supports a large change's direction, and not its size. The other quantities are unchecked. No measured shift was compared for Zr.", "limits": "There is no silicon channel, gate metal or fixed charge, and the layer was put at the interface by hand. The potentials have no explicit long-range electrostatics. PET-MAD's energies favour large dipoles more than r²SCAN's do, so it probably exaggerates differences between layers. The slab's free faces can set its gap. The melt's height is fixed by an assumed volume for each oxide, which the added thickness mostly repeats.", "note": "This is one small glass. Its step scatters from glass to glass by 0.6 to 1.2 V, depending on the layer, so only the mean of many is a prediction. A state's shares are as the DFT code divides it among the atoms, and another division would give other shares.", "zero_of_the_shifts": "The blank only adds HfO₂ to HfO₂, which should shift nothing, yet its vacuum step lies 0.26 ± 0.05 V from that of the stack with no layer, for an unknown cause. So the zero of these shifts is unsure by about that much, and those from the blank were mostly more negative than the measured ones.", "threshold_shift_of_all_cells_V": {"mean": -0.437, "standard_error": 0.067, "cells": 128, "mean_from_the_stack_with_no_layer": -0.173}, "r2SCAN": {"vacuum_step_hafnia_less_silica_eV": -0.261, "slab_gap_eV": 3.976, "highest_filled_state_shares": {"Si": 0.0, "O": 0.93, "Hf": 0.06, "Zr": 0.0, "La": 0.0}, "lowest_empty_state_shares": {"Si": 0.04, "O": 0.5, "Hf": 0.11, "Zr": 0.13, "La": 0.22}, "threshold_shift_V": -1.283, "largest_force_left_eV_per_angstrom": 0.109, "dopants": {"La": {"effective_coordination_number": 4.88, "oxygen_bond_angstrom": 2.393, "share_of_its_oxygens_on_Si": 0.16, "share_of_its_oxygens_on_Hf": 0.68}, "Zr": {"effective_coordination_number": 5.29, "oxygen_bond_angstrom": 2.087, "share_of_its_oxygens_on_Si": 0.16, "share_of_its_oxygens_on_Hf": 0.68}}, "Si_O_Si_bridges": 45, "oxygens_on_one_Si": 6, "O_O_bonds": 0}, "structure_from_the_learned_potentials": {"cell_angstrom": [10.5, 10.5, 29.0], "elements": "Si O Si Si Si O O O O Si O O Si O O O O O Si O O Si O O Si Si O Si O Si O O O O Si O O Si O Si O O O Si Si O Si Si Si O Si O O O Si O O O O O O O O Si O O O O O Si O O Hf O Hf O O O O O O Hf O O O Hf Hf O Hf O O Hf Hf Hf O O Hf O Hf O O Hf Hf Hf O Hf O O O Hf O O Hf Hf Hf O O O O O O Hf O O Hf O O O O O O O O O O Hf O O Hf Hf O O O O Zr Zr O La O Zr O O O O La La O Zr O O O La O O O O", "tags": "0000100111000100000111001101100111011011100001101100001110011011110010002212121222122121222221112111211221222211221221211221112222211111121111111111111111111111111111", "positions_angstrom": [[8.664, 9.329, 6.067], [10.185, 8.838, 6.006], [7.684, 6.596, 5.92], [7.259, 2.282, 8.346], [7.821, 8.753, 11.579], [2.057, 10.131, 5.988], [5.978, 1.662, 7.553], [2.379, 5.866, 11.156], [4.213, 7.595, 11.729], [2.789, 2.338, 8.956], [9.453, 3.037, 5.074], [3.985, 9.291, 7.464], [4.941, 5.082, 6.094], [10.091, 10.159, 9.512], [10.035, 4.465, 7.323], [1.264, 8.725, 8.052], [8.048, 9.364, 7.587], [1.68, 3.224, 8.12], [7.469, 8.053, 8.387], [3.876, 10.301, 12.133], [3.506, 7.354, 9.24], [2.517, 0.382, 11.39], [6.226, 5.941, 5.577], [8.746, 0.332, 5.457], [5.204, 4.386, 9.043], [3.76, 6.527, 10.603], [8.416, 2.32, 7.231], [9.118, 0.665, 10.372], [4.1, 3.234, 9.166], [5.539, 1.998, 6.007], [4.389, 0.881, 5.736], [10.387, 5.819, 12.109], [0.453, 7.648, 10.279], [7.952, 1.414, 9.528], [3.386, 0.126, 6.778], [2.557, 1.76, 10.483], [0.43, 5.032, 9.708], [2.026, 5.938, 5.941], [10.056, 4.035, 15.77], [4.821, 9.105, 11.567], [6.684, 3.69, 8.995], [6.88, 1.986, 5.084], [7.811, 8.13, 5.319], [4.512, 8.522, 8.765], [0.859, 4.606, 8.237], [10.033, 1.701, 11.206], [0.201, 1.677, 12.712], [1.22, 8.806, 6.431], [0.747, 6.15, 10.832], [4.897, 5.376, 10.338], [9.922, 4.499, 5.694], [8.8, 5.603, 5.298], [1.813, 5.718, 7.542], [5.887, 7.891, 8.246], [9.513, 7.868, 14.208], [0.79, 3.16, 13.043], [6.302, 8.936, 12.188], [4.932, 5.23, 7.697], [3.539, 5.602, 5.475], [2.007, 9.696, 10.419], [1.552, 0.726, 12.629], [0.9, 5.006, 5.177], [4.908, 9.489, 9.99], [0.794, 9.06, 9.551], [7.808, 8.104, 10.032], [9.02, 8.938, 15.347], [4.967, 3.49, 5.783], [1.839, 7.519, 5.688], [8.375, 10.246, 11.455], [8.409, 1.913, 5.66], [7.998, 6.759, 7.535], [3.024, 1.074, 8.021], [6.121, 5.298, 22.401], [7.233, 3.549, 22.11], [4.417, 0.21, 19.789], [9.954, 0.046, 21.913], [6.058, 2.445, 15.956], [7.563, 1.8, 23.924], [3.923, 7.566, 14.799], [4.754, 1.796, 23.876], [9.953, 3.542, 21.908], [3.457, 0.046, 23.499], [8.729, 5.312, 19.154], [1.984, 0.045, 22.107], [7.234, 0.051, 22.111], [2.094, 7.205, 15.245], [0.869, 1.796, 22.389], [5.794, 3.488, 18.355], [0.871, 8.796, 22.392], [2.312, 8.797, 23.922], [2.312, 1.798, 23.915], [8.709, 3.546, 23.497], [0.871, 5.295, 22.39], [9.724, 3.386, 19.586], [10.396, 7.346, 18.065], [4.988, 6.162, 17.527], [6.122, 8.8, 22.399], [7.042, 4.844, 16.08], [9.537, 7.027, 19.862], [0.55, 5.462, 20.293], [4.705, 0.049, 21.916], [1.995, 5.447, 18.864], [1.59, 3.89, 16.302], [8.708, 0.048, 23.499], [7.565, 5.297, 23.926], [1.546, 8.756, 18.342], [10.006, 1.797, 23.869], [4.755, 5.297, 23.875], [1.983, 7.046, 22.108], [6.118, 1.799, 22.4], [3.441, 5.204, 20.178], [1.316, 1.826, 16.426], [3.457, 7.045, 23.5], [3.455, 3.546, 23.499], [9.789, 0.102, 19.868], [9.952, 7.045, 21.908], [4.755, 8.796, 23.872], [3.355, 1.875, 20.106], [2.312, 5.296, 23.921], [8.477, 1.612, 19.651], [5.933, 1.717, 20.217], [8.711, 7.046, 23.5], [7.565, 8.802, 23.926], [0.436, 1.789, 20.21], [4.446, 3.453, 19.876], [3.351, 3.184, 15.487], [4.704, 7.046, 21.916], [10.007, 5.294, 23.865], [4.704, 3.546, 21.917], [1.984, 3.548, 22.104], [10.007, 8.791, 23.868], [7.786, 7.132, 17.213], [0.587, 8.832, 20.263], [5.377, 8.766, 20.087], [2.796, 7.356, 19.046], [8.739, 8.863, 17.38], [5.963, 5.362, 20.323], [7.233, 7.05, 22.116], [6.885, 1.766, 18.264], [8.693, 5.162, 17.02], [2.815, 10.24, 18.614], [8.559, 8.806, 19.519], [2.03, 8.908, 16.397], [5.146, 0.673, 17.959], [4.823, 6.827, 19.647], [10.027, 4.726, 13.74], [0.617, 7.906, 14.043], [3.254, 0.656, 16.475], [8.527, 3.145, 17.75], [6.488, 3.449, 14.254], [8.649, 8.032, 12.78], [1.963, 5.919, 16.858], [1.638, 5.181, 14.503], [3.186, 3.871, 17.98], [6.0, 7.002, 15.524], [9.612, 1.418, 16.068], [10.391, 10.128, 17.955], [4.872, 4.182, 16.71], [7.824, 0.159, 17.286], [0.56, 3.994, 18.199], [8.305, 3.792, 13.497], [3.275, 3.936, 13.197], [5.093, 4.97, 14.622], [9.111, 6.368, 14.798], [5.187, 2.848, 12.949], [9.752, 1.15, 13.871]]}, "structure_after_r2SCAN": {"cell_angstrom": [10.5, 10.5, 29.0], "elements": "Si O Si Si Si O O O O Si O O Si O O O O O Si O O Si O O Si Si O Si O Si O O O O Si O O Si O Si O O O Si Si O Si Si Si O Si O O O Si O O O O O O O O Si O O O O O Si O O Hf O Hf O O O O O O Hf O O O Hf Hf O Hf O O Hf Hf Hf O O Hf O Hf O O Hf Hf Hf O Hf O O O Hf O O Hf Hf Hf O O O O O O Hf O O Hf O O O O O O O O O O Hf O O Hf Hf O O O O Zr Zr O La O Zr O O O O La La O Zr O O O La O O O O", "tags": "0000100111000100000111001101100111011011100001101100001110011011110010002212121222122121222221112111211221222211221221211221112222211111121111111111111111111111111111", "positions_angstrom": [[8.664, 9.329, 6.067], [10.185, 8.838, 6.006], [7.684, 6.596, 5.92], [7.259, 2.282, 8.346], [7.713, 8.78, 11.53], [2.057, 10.131, 5.988], [5.978, 1.662, 7.553], [2.331, 5.944, 11.149], [4.23, 7.635, 11.69], [2.79, 2.345, 8.946], [9.453, 3.037, 5.074], [3.985, 9.291, 7.464], [4.941, 5.082, 6.094], [10.024, 10.146, 9.387], [10.035, 4.465, 7.323], [1.264, 8.725, 8.052], [8.048, 9.364, 7.587], [1.68, 3.224, 8.12], [7.469, 8.053, 8.387], [3.766, 10.338, 12.117], [3.49, 7.367, 9.228], [2.422, 0.447, 11.393], [6.226, 5.941, 5.577], [8.746, 0.332, 5.457], [5.2, 4.39, 9.048], [3.739, 6.552, 10.596], [8.416, 2.32, 7.231], [9.086, 0.627, 10.299], [4.107, 3.226, 9.146], [5.539, 1.998, 6.007], [4.389, 0.881, 5.736], [10.263, 5.901, 12.015], [0.398, 7.672, 10.218], [7.879, 1.359, 9.51], [3.386, 0.126, 6.778], [2.514, 1.807, 10.471], [0.439, 5.033, 9.701], [2.026, 5.938, 5.941], [9.713, 4.09, 15.543], [4.74, 9.184, 11.535], [6.685, 3.695, 8.985], [6.88, 1.986, 5.084], [7.811, 8.13, 5.319], [4.512, 8.522, 8.765], [0.859, 4.606, 8.237], [10.03, 1.688, 11.05], [0.052, 1.725, 12.61], [1.22, 8.806, 6.431], [0.696, 6.196, 10.797], [4.856, 5.385, 10.326], [9.922, 4.499, 5.694], [8.8, 5.603, 5.298], [1.813, 5.718, 7.542], [5.887, 7.891, 8.246], [9.252, 7.937, 14.102], [0.521, 3.245, 12.902], [6.223, 9.118, 12.139], [4.932, 5.23, 7.697], [3.539, 5.602, 5.475], [1.895, 9.761, 10.436], [1.483, 0.866, 12.634], [0.9, 5.006, 5.177], [4.835, 9.546, 9.957], [0.744, 9.086, 9.522], [7.744, 8.107, 10.013], [8.68, 9.06, 15.119], [4.967, 3.49, 5.783], [1.839, 7.519, 5.688], [8.428, 10.201, 11.425], [8.409, 1.913, 5.66], [7.998, 6.759, 7.535], [3.024, 1.074, 8.021], [5.492, 5.49, 22.127], [6.603, 3.741, 21.836], [3.893, 0.418, 19.521], [9.325, 0.238, 21.639], [5.842, 2.566, 15.757], [6.934, 1.992, 23.65], [3.546, 7.816, 14.595], [4.125, 1.988, 23.602], [9.324, 3.734, 21.635], [2.827, 0.238, 23.226], [8.208, 5.5, 18.831], [1.355, 0.237, 21.834], [6.605, 0.243, 21.837], [1.742, 7.318, 15.06], [0.24, 1.988, 22.116], [5.32, 3.665, 18.082], [0.242, 8.988, 22.118], [1.683, 8.989, 23.648], [1.682, 1.99, 23.642], [8.079, 3.738, 23.224], [0.242, 5.487, 22.117], [9.18, 3.554, 19.294], [9.845, 7.542, 17.806], [4.486, 6.327, 17.186], [5.492, 8.992, 22.125], [6.66, 5.028, 15.774], [8.959, 7.215, 19.597], [-0.043, 5.676, 20.027], [4.076, 0.241, 21.643], [1.438, 5.635, 18.649], [1.239, 3.996, 16.122], [8.079, 0.24, 23.226], [6.936, 5.489, 23.653], [1.01, 8.932, 18.1], [9.377, 1.989, 23.595], [4.126, 5.489, 23.601], [1.354, 7.238, 21.835], [5.489, 1.991, 22.126], [2.877, 5.388, 19.944], [0.921, 1.961, 16.19], [2.828, 7.237, 23.227], [2.825, 3.738, 23.226], [9.219, 0.286, 19.604], [9.322, 7.237, 21.635], [4.126, 8.988, 23.598], [2.806, 2.081, 19.742], [1.683, 5.488, 23.647], [7.916, 1.776, 19.323], [5.366, 1.908, 19.926], [8.082, 7.238, 23.226], [6.936, 8.994, 23.652], [-0.146, 1.962, 19.952], [3.915, 3.652, 19.586], [3.024, 3.248, 15.318], [4.074, 7.238, 21.642], [9.378, 5.486, 23.592], [4.074, 3.738, 21.643], [1.355, 3.74, 21.83], [9.378, 8.983, 23.594], [7.296, 7.311, 16.898], [0.004, 9.007, 19.995], [4.828, 8.953, 19.852], [2.266, 7.538, 18.798], [8.243, 9.034, 17.118], [5.377, 5.548, 20.036], [6.604, 7.242, 21.842], [6.371, 1.932, 17.897], [8.307, 5.359, 16.732], [2.313, 10.374, 18.364], [7.992, 8.997, 19.226], [1.56, 9.026, 16.172], [4.663, 0.787, 17.655], [4.245, 7.037, 19.403], [9.731, 4.781, 13.582], [0.329, 8.048, 13.839], [2.797, 0.702, 16.194], [8.088, 3.33, 17.457], [6.176, 3.569, 14.049], [8.384, 7.905, 12.69], [1.383, 6.108, 16.661], [1.377, 5.267, 14.335], [2.736, 4.135, 17.71], [5.606, 7.167, 15.207], [9.196, 1.582, 15.87], [9.885, 10.321, 17.694], [4.476, 4.394, 16.459], [7.344, 0.321, 16.953], [0.102, 4.115, 17.987], [7.983, 3.94, 13.253], [2.958, 3.923, 13.032], [4.711, 5.067, 14.329], [8.96, 6.444, 14.757], [4.901, 2.861, 12.776], [9.533, 1.186, 13.68]]}, "run_times": ["melt and quench of 2 cells with the learned potential PET-MAD, 64 runs (166 atoms): 2,901 to 5,282 s each on 4 vCPUs (AMD EPYC, Intel Xeon).", "r²SCAN relaxation, 128 runs (166 atoms): 140 to 1,942 s each on 16 vCPUs (AMD EPYC, Intel Xeon).", "HSE06 single point, 4 runs (166 atoms): 425 to 568 s each on 16 vCPUs (AMD EPYC)."]}